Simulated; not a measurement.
{"formula": "LiYbF4", "space_group": "I4_1/a", "property": "phonon spectrum", "method": {"name": "harmonic phonons by finite displacements in r²SCAN", "program": "The DFT code for the forces and phonopy 4.13 for the interpolation, with our own scripts for the force constants and sums", "known_error": "In our tests of r²SCAN on magnetic insulators, mostly with a U, the highest optical frequency at Γ, without any longitudinal shift, was typically 1% from the measured one and at worst 35% (17 crystals), and the entropy, which lacks the spins' part, up to 22% too low (4)."}, "notes": ["The force constants are from frozen waves at 4 distinct wavevectors, on a superlattice that is at least 10 Å across.", "The LO–TO splitting is from Born charges and ε∞ found by perturbation theory with PBEsol+U, on the crystal as relaxed in PBEsol+U, with a U of 5.4 eV on Yb, so the longitudinal modes and the highest frequency are less sure than the rest.", "The optical frequencies at Γ are without the shift of the longitudinal modes.", "The sums over the modes are given whether or not the crystal survives to each temperature, and leave out anharmonicity, thermal expansion and the spins' part.", "An instability between the calculated wavevectors could be missed, as could a weak one to a uniform strain.", "The Debye temperature is that of a Debye spectrum with the same mean frequency, and can lie far from the usual one, which rests on the sound waves.", "The dispersion's lines are in the reciprocal axes of the conventional cell, and run from Γ up to the wave that doubles the primitive cell. A point with * is interpolated, which is least sure for the lowest branches, and can make a real mode imaginary. At ζ = 0 the longitudinal modes have their shift for that direction.", "Wavevectors q are in the reciprocal axes of the conventional cell.", "The values leave out spin–orbit coupling.", "The remaining notes are on the crystal's structure and ground state.", "r²SCAN binds trivalent Yb too weakly, by about 0.6 eV for each Yb atom beyond its usual error, and divalent YbCl₂ by 0.4, in our tests against measurement. It also puts Yb's filled 4f levels too high, which narrows the gap of a compound of divalent Yb or closes it.", "Beside the open 4f shell of trivalent Ce, Eu or Yb, the gap in r²SCAN usually opens at the 4f levels, and was 4 to 8 times too narrow in our tests on five oxides.", "With spin–orbit coupling a gap in r²SCAN is usually too narrow, so it needn't be nearer the real one than the gap without.", "r²SCAN can choose the wrong magnetic order, or give one to a crystal that really has none."], "caution": "The crystal's structure or ground state is in some doubt; see the notes after the results.", "structure": {"origin_choice": 2, "cell": {"a": 5.114, "c": 10.562}, "sites": [["Li", "4a", 0, 0.25, 0.125], ["Yb", "4b", 0, 0.25, 0.625], ["F", "16f", 0.1691, 0.0296, 0.7921]], "relaxed_in": "r²SCAN", "starting_structure": "a measured one from the Crystallography Open Database"}, "values": {"has_imaginary_modes": false, "highest_frequency_cm-1": 574, "optical_frequencies_at_gamma_cm-1": [130, 130, 143, 143, 149, 154, 189, 189, 197, 210, 231, 241, 268, 280, 280, 323, 323, 332, 335, 335, 364, 364, 371, 371, 380, 383, 437, 440, 448, 448, 463, 475, 475], "highest_longitudinal_frequency_at_gamma_cm-1": 574, "frequencies_at_zone_boundary_cm-1": {"q = (1/2, 0, 1/2)": [52, 68, 95, 113, 122, 145, 157, 160, 171, 179, 197, 212, 215, 223, 267, 271, 284, 295, 303, 315, 332, 346, 351, 353, 359, 369, 379, 387, 399, 422, 436, 437, 460, 463, 497, 565], "q = (0, 0, 1)": [63, 63, 89, 89, 129, 129, 138, 138, 181, 181, 182, 182, 240, 240, 263, 263, 281, 281, 312, 312, 327, 327, 356, 356, 366, 366, 389, 389, 427, 427, 454, 454, 478, 478, 503, 503], "q = (1/2, 1/2, 0)": [73, 73, 98, 98, 125, 125, 157, 157, 168, 168, 216, 216, 223, 223, 273, 273, 302, 302, 310, 310, 326, 326, 356, 356, 367, 367, 388, 388, 405, 405, 428, 428, 477, 477, 506, 506]}, "dispersion_cm-1": {"(ζ, 0, 0)": {"ζ = 0": [0, 0, 0, 130, 130, 143, 149, 154, 171, 189, 189, 197, 210, 231, 241, 268, 280, 302, 323, 332, 335, 335, 351, 364, 364, 371, 371, 380, 383, 437, 440, 448, 463, 476, 476, 574], "ζ = 1/2*": [53, 69, 96, 109, 120, 125, 168, 169, 170, 182, 195, 213, 214, 224, 263, 265, 288, 294, 305, 319, 335, 344, 350, 355, 362, 365, 368, 393, 397, 424, 434, 437, 461, 463, 499, 564], "ζ = 1": [63, 63, 89, 89, 129, 129, 138, 138, 181, 181, 182, 182, 240, 240, 263, 263, 281, 281, 312, 312, 327, 327, 356, 356, 366, 366, 389, 389, 427, 427, 454, 454, 478, 478, 503, 503]}, "(ζ, ζ, 0)": {"ζ = 0": [0, 0, 0, 130, 130, 143, 149, 154, 171, 189, 189, 197, 210, 231, 241, 268, 280, 302, 323, 332, 335, 335, 351, 364, 364, 371, 371, 380, 383, 437, 440, 448, 463, 476, 476, 574], "ζ = 1/4*": [51, 53, 78, 123, 126, 142, 148, 159, 170, 180, 195, 211, 212, 228, 258, 277, 292, 302, 305, 322, 325, 334, 343, 354, 358, 366, 375, 393, 415, 418, 433, 444, 465, 469, 484, 560], "ζ = 1/2": [73, 73, 98, 98, 125, 125, 157, 157, 168, 168, 216, 216, 223, 223, 273, 273, 302, 302, 310, 310, 326, 326, 356, 356, 367, 367, 388, 388, 405, 405, 428, 428, 477, 477, 506, 506]}, "(0, 0, ζ)": {"ζ = 0": [0, 0, 0, 130, 130, 143, 143, 149, 154, 189, 189, 210, 218, 241, 262, 268, 280, 280, 323, 323, 332, 335, 335, 364, 371, 371, 380, 383, 437, 440, 448, 448, 463, 476, 476, 521], "ζ = 1/2*": [42, 42, 85, 107, 107, 144, 144, 153, 163, 181, 181, 200, 227, 241, 256, 282, 282, 286, 301, 314, 314, 349, 349, 360, 368, 368, 381, 403, 413, 438, 452, 452, 477, 477, 482, 517], "ζ = 1": [63, 63, 89, 89, 129, 129, 138, 138, 181, 181, 182, 182, 240, 240, 263, 263, 281, 281, 312, 312, 327, 327, 356, 356, 366, 366, 389, 389, 427, 427, 454, 454, 478, 478, 503, 503]}}, "density_of_states": {"bin_width_cm-1": 40, "percent_of_modes": [0, 5, 6, 8, 9, 9, 5, 11, 12, 12, 8, 8, 3, 2, 1]}, "mean_frequency_cm-1": 288, "mean_frequency_by_element_cm-1": {"Li": 402, "Yb": 142, "F": 297}, "debye_temperature_of_the_mean_frequency_K": 553, "widest_gap_cm-1": 0, "zero_point_energy_meV_per_atom": 53.6, "vibrational_free_energy_meV_per_atom": {"50 K": 53, "100 K": 52, "200 K": 41, "298 K": 22, "600 K": -75, "1000 K": -261}, "vibrational_entropy_J_per_K_mol_atoms": {"50 K": 1.5, "100 K": 5.5, "200 K": 14.7, "298 K": 22.3, "600 K": 38.1, "1000 K": 50.5}, "isochoric_heat_capacity_J_per_K_mol_atoms": {"50 K": 3.2, "100 K": 9.0, "200 K": 17.3, "298 K": 20.9, "600 K": 23.8, "1000 K": 24.5}, "isochoric_specific_heat_at_298_K_J_per_g_K": 0.489, "mean_on_site_force_constant_N_per_m": {"Li": 70, "Yb": 286, "F": 112}, "rms_displacement_along_one_axis_at_298_K_Å": {"Li": 0.113, "Yb": 0.074, "F": 0.102}, "rms_displacement_along_one_axis_at_0_K_Å": {"Li": 0.082, "Yb": 0.031, "F": 0.061}, "rms_displacement_by_axis_at_298_K_Å": {"Li": {"c": 0.127, "perpendicular to c": 0.105}, "Yb": {"c": 0.068, "perpendicular to c": 0.077}, "F": {"c": 0.1, "perpendicular to c": 0.104}}}, "ground_state": {"method": "r²SCAN", "program": "dft", "energy_above_hull_meV_per_atom": 0, "magnetic_order": "ferromagnetic", "kind_of_order_is_decided_in_this_method": false}, "notes_on_the_results": {"notes": ["The zone's boundary is listed only where a wave doubles the cell. The softest mode there has 67% of its kinetic energy on Yb and 31% on F, and moves the atoms mostly perpendicular to c. F moves furthest.", "The spectrum has no gap wider than 6 cm⁻¹.", "The forces are those of its calculated ferromagnetic order at 0 K.", "The remaining notes are on the crystal's structure and ground state.", "The magnetic order is undecided, since the lowest states are too close to rank with confidence.", "The gap depends on the order: in r²SCAN and on the same k-points, another state, with opposed spins and no net moment, has a gap that is 0.05 eV wider."]}, "run_times": {"this_property": ["r²SCAN single point (12 atoms, 6×6×6 k-mesh, spin-polarised): 47 s on 4 vCPUs (AMD EPYC).", "r²SCAN single point, 42 runs (spin-polarised): from 44 s (12 atoms, 6×6×6 k-mesh) to 17 min (24 atoms, 108 k-points) on 16 vCPUs (AMD EPYC), summing to 3.6 h.", "r²SCAN single point, with its SCF unconverged, 3 runs (24 atoms, 108 k-points, spin-polarised): 6.5 to 7.8 min each on 16 vCPUs (AMD EPYC), summing to 22 min.", "PBEsol+U single point, 5 runs (12 atoms, spin-polarised): from 3 s (36 k-points, light settings) to 20 s (300 k-points) on 4 vCPUs (AMD EPYC), summing to 46 s.", "PBEsol+U search for the lowest filling of the orbitals, 2 runs (12 atoms, 16 k-points, spin-polarised, light settings): 3 to 41 s each on 4 vCPUs (AMD EPYC).", "PBEsol+U relaxation (12 atoms, 75 k-points, spin-polarised, 5 steps): 24 s on 4 vCPUs (AMD EPYC).", "PBEsol+U single point with band energies (12 atoms, 300 k-points, bands at 80 k-points, spin-polarised): 12 s on 16 vCPUs (AMD EPYC).", "PBEsol+U single point with band energies (12 atoms, 300 k-points, bands at 6 k-points, spin-polarised): 13 s on 4 vCPUs (AMD EPYC).", "PBEsol+U DFPT permittivity and Born charges with their ground state (12 atoms, 75 k-points, spin-polarised): 65 s on 16 vCPUs (AMD EPYC).", "phonopy, phonon spectrum and thermal properties from given force constants (12 atoms): 19 s on 4 vCPUs (Intel Xeon).", "phonopy, phonon density of states from given force constants (12 atoms): 10 s on 4 vCPUs (Intel Xeon).", "phonopy, phonon dispersion from given force constants (12 atoms): 2 s on 4 vCPUs (Intel Xeon).", "Together these used 64 vCPU-hours."]}}